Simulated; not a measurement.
{"formula": "Sc4ZrIn5", "space_group": "P4/mmm", "property": "plasma frequency and Fermi velocity", "method": {"name": "r²SCAN", "program": "The DFT code and BoltzTraP2 26.3.1", "known_error": "In our tests on 28 metals, its plasma frequencies missed the measured ones by 13% in the median and were mostly too high, most of all in the magnets Fe and FeSn, at 1.7 and 2.6 times the measured."}, "notes": ["BoltzTraP2 interpolated the bands from 264 irreducible k-points. The sums over the Fermi surface are at 300 K, without spin–orbit coupling. The plasma frequency is Drude's, unscreened. All electrons are taken to have one mean free path λ, which isn't calculated. Correlations that make electrons heavier are left out.", "These are the figures of the magnetic order that is given, and can change much with that order.", "The remaining notes are on the crystal's structure and ground state.", "r²SCAN can give a metal moments that are too large, or that the real one lacks, and can choose the wrong order."], "caution": "The crystal's structure or ground state is in some doubt; see the notes after the results.", "values": {"plasma_frequency_eV": 3.36, "rms_fermi_velocity_1e5_m_per_s": 4.28, "resistivity_times_mean_free_path_1e-16_ohm_m2": 20.6, "lowest_plasma_frequency_eV": 1.69, "highest_plasma_frequency_eV": 3.93, "resistivity_times_mean_free_path_along_best_axis_1e-16_ohm_m2": 15.2, "resistivity_times_mean_free_path_along_worst_axis_1e-16_ohm_m2": 69.2}, "structure": {"cell": {"a": 3.177, "c": 21.961}, "sites": [["Sc", "2g", 0, 0, 0.1994], ["Sc", "2g", 0, 0, 0.3998], ["Zr", "1a", 0, 0, 0], ["In", "1d", 0.5, 0.5, 0.5], ["In", "2h", 0.5, 0.5, 0.1003], ["In", "2h", 0.5, 0.5, 0.3]], "relaxed_in": "r²SCAN", "starting_structure": "a calculated one from the Alexandria database"}, "ground_state": {"method": "r²SCAN", "program": "dft", "energy_above_hull_meV_per_atom": 0, "magnetic_order": "antiferromagnetic", "kind_of_order_is_decided_in_this_method": false}, "notes_on_the_results": {"notes": ["The plasma frequency is 3.93 eV in the ab plane and 1.69 along c, with a root mean square of 3.36. On their own k-mesh, these sums have 0.52 states per eV and atom at the Fermi level.", "The resistivity times λ is 15.2 × 10⁻¹⁶ Ω m² in the ab plane and 69.2 along c, with a harmonic mean of 20.6.", "The remaining notes are on the crystal's structure and ground state.", "The magnetic order is undecided, since the lowest states are too close to rank with confidence."]}, "run_times": {"this_property": ["r²SCAN single point with band energies, 5 runs (10 atoms, 484 k-points, spin-polarised): from 27 s (bands at 63 k-points) to 60 s (bands at 320 k-points) on 16 vCPUs (AMD EPYC), summing to 3.3 min.", "BoltzTraP2, band interpolation and Boltzmann transport, 3 runs (10 atoms, 16 bands): from 9 s (63 irreducible k-points) to 10 s (264 irreducible k-points) on 4 vCPUs (AMD EPYC), summing to 29 s.", "Together these used 55 vCPU-minutes."]}}